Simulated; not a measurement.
{"material": "amorphous Ti₀.₇Nb₀.₃O₂.₁₅ on GaAs", "family": "amorphous insulators on silicon, germanium and other cubic channels", "design": {"channel": "GaAs", "host": "Ti", "guest": "Nb", "share": 0.3, "nitrogen": 0}, "what": "one periodic stack of amorphous Ti₀.₇Nb₀.₃O₂.₁₅ and GaAs(001), with two interfaces", "formula": "Ga48Nb12Ti28As40O98", "method": "A stack is periodic, with two abrupt interfaces on GaAs(001), and has no native oxide, interlayer, hydrogen or fixed charge. Both of the channel's faces end in Ga. The insulator has just enough extra anions to take the electrons of the faces' cut bonds. The insulator was melted and quenched between the faces by the learned potential PET-MAD, with every mass set to 25 u, under restraints that keep the channel whole, its back bonds free of anions, the anions apart and the film unpolarised. Then r²SCAN relaxed it for up to about eight steps at one k-point, with the channel's inner planes held, and lined up the two sides by the potentials at their atoms. The insulator's edges are medians over 6 cells of the glass alone, which PET-MAD quenched and r²SCAN relaxed. They are from PBE0 with 1/ε∞ of exact exchange, in one snapshot of PET-MAD's zero-point and 300 K vibrations. The channel's edges are HSE06's at r²SCAN's lattice, with the valence edge raised as spin–orbit coupling raises r²SCAN's. The code is our DFT code, but for the channel's lattice and spin–orbit shift and the glass's ε∞, which are VASP's.", "check_against_measurements": {"summary": "This method failed its check, against internal photoemission from one group on 12 channels and photoemission from seven groups on silicon. Between channels, a change in the insulator's conduction edge over the channel's valence edge was 0.68 eV off (root mean square), where 0.5 was allowed and predicting no change gives 0.70. A change of insulator was 0.69 eV off for electrons, against 0.64, and 0.87 for holes, against 0.92. Without silica, both were about twice as far off as predicting no change. Against internal photoemission, the conduction edges of insulators other than silica lay 0.5 eV too low on silicon, on average, and 0.5 eV too high on germanium. Barriers for holes were 0.7 eV too high on average, and Al₂O₃'s and HfO₂'s on silicon 0.9 to 2.3 eV too high. Nine of the alloy channels weren't compared, SiGe among them. The channel's gap, which the barrier for electrons subtracts, is unchecked, as are the density, the permittivity and the bonds.", "properties": {}}, "caveats": ["The potential feels no long-range field, and it sets where the ions near the interface end up, and so the interface's dipole. Melting eight pairs again in r²SCAN moved their mean barriers by up to 0.7 eV, and the standard errors leave that out.", "A stack has a gap if r²SCAN gives it over 0.3 eV at its one k-point. The others are averaged in, and the mean is unsound if they are the majority.", "By our own rule, a cell is partly crystallised if its cations' strongest Bragg peak is over half a perfect crystal's. Glassy ones have 0.15 to 0.4 of it, and some lie between.", "The hybrid's gaps of these glasses can miss those of real films by about 2 eV either way. Silica's is 9.9 eV against a measured 8.9 (Afanas'ev and Stesmans, 2000)."], "this_stack": {"electron_barrier_ev": 0.699, "hole_barrier_ev": 3.116, "r2scan_gap_at_one_k_point_ev": 1.225}, "mean_of_all_stacks": {"electron_barrier_ev": 0.665, "hole_barrier_ev": 3.15, "percent_with_a_gap": 100.0}, "partly_crystallised": false, "strongest_bragg_peak_of_the_cations": 0.215, "mean_atom_of_the_channel_faces": {"bonds_to_insulator_anions": 2.0, "bonds_to_insulator_cations": 0.062, "bonds_along_the_face": 0.0, "share_with_under_four_bonds": 0.0}, "largest_force_left_ev_angstrom": 0.367, "quench_ps": 13.8, "structure_from_learned_potential": {"lattice_angstrom": [[11.336, 0.0, 0.0], [0.0, 11.336, 0.0], [0.0, 0.0, 34.357]], "sites_fractional": [["Ga", 0.9717, 0.9844, 0.4101], ["Ga", 0.2682, 0.2564, 0.4074], ["Ga", 0.9703, 0.4823, 0.4114], ["Ga", 0.2737, 0.7744, 0.4167], ["Ga", 0.4832, 0.9741, 0.408], ["Ga", 0.7756, 0.2598, 0.4135], ["Ga", 0.4658, 0.4739, 0.4155], ["Ga", 0.7613, 0.7804, 0.4101], ["As", 0.12, 0.3738, 0.3723], ["As", 0.3772, 0.1197, 0.3687], ["As", 0.1184, 0.867, 0.3742], ["As", 0.3681, 0.6217, 0.3735], ["As", 0.6224, 0.372, 0.3766], ["As", 0.8742, 0.1264, 0.3683], ["As", 0.6208, 0.87, 0.3663], ["As", 0.8694, 0.6285, 0.3716], ["Ga", 0.0018, 0.2505, 0.3289], ["Ga", 0.2425, 0.9954, 0.3311], ["Ga", 0.0007, 0.7463, 0.3302], ["Ga", 0.246, 0.501, 0.3308], ["Ga", 0.503, 0.2497, 0.3306], ["Ga", 0.7466, 0.9997, 0.3286], ["Ga", 0.4943, 0.7404, 0.3296], ["Ga", 0.7438, 0.4994, 0.3317], ["As", 0.125, 0.125, 0.2887], ["As", 0.375, 0.375, 0.2887], ["As", 0.125, 0.625, 0.2887], ["As", 0.375, 0.875, 0.2887], ["As", 0.625, 0.125, 0.2887], ["As", 0.875, 0.375, 0.2887], ["As", 0.625, 0.625, 0.2887], ["As", 0.875, 0.875, 0.2887], ["Ga", 0.0, 0.0, 0.2475], ["Ga", 0.25, 0.25, 0.2475], ["Ga", 0.0, 0.5, 0.2475], ["Ga", 0.25, 0.75, 0.2475], ["Ga", 0.5, 0.0, 0.2475], ["Ga", 0.75, 0.25, 0.2475], ["Ga", 0.5, 0.5, 0.2475], ["Ga", 0.75, 0.75, 0.2475], ["As", 0.125, 0.375, 0.2062], ["As", 0.375, 0.125, 0.2062], ["As", 0.125, 0.875, 0.2062], ["As", 0.375, 0.625, 0.2062], ["As", 0.625, 0.375, 0.2062], ["As", 0.875, 0.125, 0.2062], ["As", 0.625, 0.875, 0.2062], ["As", 0.875, 0.625, 0.2062], ["Ga", 0.0, 0.25, 0.165], ["Ga", 0.25, 0.0, 0.165], ["Ga", 0.0, 0.75, 0.165], ["Ga", 0.25, 0.5, 0.165], ["Ga", 0.5, 0.25, 0.165], ["Ga", 0.75, 0.0, 0.165], ["Ga", 0.5, 0.75, 0.165], ["Ga", 0.75, 0.5, 0.165], ["As", 0.125, 0.125, 0.1237], ["As", 0.375, 0.375, 0.1237], ["As", 0.125, 0.625, 0.1237], ["As", 0.375, 0.875, 0.1237], ["As", 0.625, 0.125, 0.1237], ["As", 0.875, 0.375, 0.1237], ["As", 0.625, 0.625, 0.1237], ["As", 0.875, 0.875, 0.1237], ["Ga", 0.9979, 0.0019, 0.0814], ["Ga", 0.2567, 0.2447, 0.0835], ["Ga", 0.0019, 0.498, 0.0826], ["Ga", 0.2533, 0.7473, 0.0802], ["Ga", 0.494, 0.0021, 0.0819], ["Ga", 0.7469, 0.2532, 0.0831], ["Ga", 0.4948, 0.5043, 0.0821], ["Ga", 0.7533, 0.7463, 0.0815], ["As", 0.1386, 0.3767, 0.0443], ["As", 0.3753, 0.1291, 0.038], ["As", 0.1258, 0.8754, 0.0396], ["As", 0.3734, 0.6217, 0.0366], ["As", 0.6211, 0.3777, 0.0439], ["As", 0.873, 0.1358, 0.0406], ["As", 0.6148, 0.8689, 0.0437], ["As", 0.8805, 0.6152, 0.0396], ["Ga", 0.0275, 0.2496, 0.0038], ["Ga", 0.2232, 0.0246, 0.9993], ["Ga", 0.9855, 0.7621, 0.0007], ["Ga", 0.274, 0.468, 0.996], ["Ga", 0.4894, 0.2776, 0.9984], ["Ga", 0.7519, 0.9864, 0.0081], ["Ga", 0.5291, 0.72, 0.998], ["Ga", 0.7291, 0.51, 0.001], ["O", 0.0133, 0.3031, 0.9522], ["O", 0.9492, 0.4147, 0.6836], ["O", 0.0329, 0.2228, 0.8176], ["O", 0.0993, 0.1516, 0.8895], ["O", 0.069, 0.6382, 0.5372], ["O", 0.2204, 0.718, 0.4643], ["O", 0.7742, 0.41, 0.96], ["Nb", 0.1347, 0.6019, 0.4882], ["O", 0.7239, 0.3499, 0.7111], ["O", 0.2612, 0.6721, 0.7154], ["O", 0.0557, 0.7982, 0.8609], ["Ti", 0.4722, 0.0659, 0.8551], ["Nb", 0.1173, 0.121, 0.494], ["O", 0.3373, 0.1455, 0.8665], ["O", 0.3584, 0.3642, 0.6087], ["O", 0.1322, 0.2712, 0.6449], ["Nb", 0.7129, 0.2972, 0.9278], ["O", 0.4264, 0.3423, 0.5226], ["O", 0.5939, 0.2381, 0.9581], ["Ti", 0.3586, 0.3394, 0.6605], ["O", 0.2453, 0.3266, 0.8132], ["Ti", 0.3042, 0.9668, 0.7864], ["Ti", 0.5899, 0.6593, 0.4832], ["O", 0.7577, 0.3442, 0.5225], ["O", 0.0876, 0.1068, 0.978], ["O", 0.3795, 0.3675, 0.9762], ["Ti", 0.1988, 0.4743, 0.8376], ["O", 0.8456, 0.5265, 0.5782], ["Nb", 0.0668, 0.8613, 0.8095], ["Ti", 0.9604, 0.5869, 0.7832], ["O", 0.2915, 0.8119, 0.5734], ["O", 0.5086, 0.3705, 0.6756], ["O", 0.1606, 0.0085, 0.8317], ["O", 0.5942, 0.4209, 0.5838], ["O", 0.1267, 0.5199, 0.7434], ["O", 0.2277, 0.0518, 0.6017], ["Ti", 0.0865, 0.4254, 0.6548], ["Ti", 0.0908, 0.7196, 0.9058], ["Nb", 0.078, 0.6619, 0.7098], ["Ti", 0.5797, 0.6897, 0.7408], ["Nb", 0.1895, 0.1682, 0.8394], ["O", 0.6397, 0.6223, 0.9803], ["O", 0.2682, 0.8064, 0.8118], ["O", 0.8365, 0.1865, 0.9209], ["O", 0.2851, 0.8721, 0.6695], ["Nb", 0.613, 0.2893, 0.8375], ["O", 0.2571, 0.6048, 0.8599], ["Ti", 0.0804, 0.4296, 0.9196], ["Ti", 0.3002, 0.3248, 0.4915], ["O", 0.4626, 0.3713, 0.8344], ["Nb", 0.9955, 0.1309, 0.9282], ["O", 0.1691, 0.4947, 0.9564], ["O", 0.0432, 0.4877, 0.8199], ["O", 0.5673, 0.3488, 0.7728], ["O", 0.3671, 0.3576, 0.4356], ["O", 0.5201, 0.7831, 0.7045], ["Ti", 0.5485, 0.9036, 0.534], ["Ti", 0.7277, 0.0231, 0.4667], ["Nb", 0.5717, 0.4206, 0.7234], ["O", 0.4762, 0.7086, 0.8662], ["O", 0.9283, 0.3661, 0.8761], ["O", 0.6596, 0.3798, 0.8831], ["O", 0.5001, 0.5556, 0.4589], ["O", 0.4367, 0.9609, 0.818], ["O", 0.9709, 0.1838, 0.5098], ["Ti", 0.2773, 0.9667, 0.5611], ["O", 0.1674, 0.9904, 0.522], ["Ti", 0.1888, 0.9299, 0.7104], ["O", 0.6881, 0.973, 0.5148], ["O", 0.4058, 0.5781, 0.5607], ["O", 0.4911, 0.696, 0.7863], ["Ti", 0.4135, 0.7169, 0.5873], ["O", 0.9444, 0.9784, 0.919], ["Ti", 0.2858, 0.5119, 0.7364], ["O", 0.6672, 0.8477, 0.8399], ["O", 0.0774, 0.6009, 0.662], ["Ti", 0.3745, 0.7513, 0.6834], ["Ti", 0.2046, 0.1312, 0.6475], ["Nb", 0.9268, 0.3431, 0.825], ["O", 0.0228, 0.5747, 0.4513], ["O", 0.2287, 0.4698, 0.4924], ["O", 0.9901, 0.761, 0.946], ["O", 0.7239, 0.7845, 0.9124], ["O", 0.3407, 0.9355, 0.7384], ["O", 0.7789, 0.1784, 0.4613], ["Ti", 0.4415, 0.4236, 0.5686], ["Ti", 0.5905, 0.8108, 0.8838], ["O", 0.1381, 0.9403, 0.7648], ["O", 0.8311, 0.9195, 0.4338], ["O", 0.512, 0.794, 0.499], ["O", 0.3737, 0.887, 0.4309], ["O", 0.1336, 0.0595, 0.6887], ["O", 0.8448, 0.6557, 0.8109], ["Ti", 0.7762, 0.8022, 0.8039], ["O", 0.4234, 0.0025, 0.5421], ["O", 0.4857, 0.94, 0.8935], ["O", 0.0496, 0.0451, 0.4511], ["O", 0.2063, 0.2408, 0.524], ["O", 0.8877, 0.433, 0.7712], ["O", 0.2369, 0.7745, 0.9189], ["O", 0.593, 0.0299, 0.4429], ["O", 0.7043, 0.7055, 0.4518], ["O", 0.9814, 0.421, 0.5168], ["O", 0.9196, 0.6171, 0.7294], ["Ti", 0.8835, 0.3106, 0.4938], ["O", 0.0367, 0.5699, 0.8988], ["O", 0.9087, 0.9016, 0.8036], ["O", 0.4626, 0.5594, 0.7259], ["O", 0.0627, 0.7177, 0.7806], ["O", 0.3439, 0.1816, 0.6665], ["O", 0.7274, 0.99, 0.9549], ["O", 0.5433, 0.8093, 0.5772], ["O", 0.0714, 0.4521, 0.6025], ["Nb", 0.3974, 0.2856, 0.7898], ["O", 0.8563, 0.8607, 0.9946], ["Ti", 0.8382, 0.4564, 0.7197], ["Ti", 0.715, 0.4693, 0.5536], ["Nb", 0.3686, 0.6825, 0.8231], ["O", 0.4037, 0.6773, 0.6381], ["O", 0.3041, 0.9845, 0.956], ["O", 0.606, 0.1598, 0.8723], ["Ti", 0.827, 0.8774, 0.9399], ["O", 0.1769, 0.3755, 0.88], ["O", 0.2937, 0.1376, 0.7887], ["O", 0.3658, 0.3554, 0.7403], ["O", 0.2257, 0.2004, 0.456], ["O", 0.6844, 0.5569, 0.7262], ["O", 0.7027, 0.7862, 0.7594], ["O", 0.307, 0.5411, 0.7927], ["O", 0.2453, 0.4426, 0.6815], ["O", 0.7705, 0.2839, 0.8175], ["O", 0.5134, 0.1679, 0.8083], ["Ti", 0.3636, 0.8687, 0.9283], ["O", 0.8824, 0.3673, 0.4386], ["Ti", 0.9949, 0.5103, 0.5617], ["O", 0.0671, 0.8225, 0.7022], ["O", 0.6609, 0.5852, 0.5242], ["O", 0.4715, 0.7868, 0.9533]]}, "structure_after_r2scan": {"lattice_angstrom": [[11.336, 0.0, 0.0], [0.0, 11.336, 0.0], [0.0, 0.0, 34.357]], "sites_fractional": [["Ga", 0.9763, 0.9889, 0.4093], ["Ga", 0.2716, 0.262, 0.4056], ["Ga", 0.9744, 0.4856, 0.4101], ["Ga", 0.2781, 0.7813, 0.4158], ["Ga", 0.4885, 0.9795, 0.4074], ["Ga", 0.7799, 0.2633, 0.4129], ["Ga", 0.4697, 0.4801, 0.4144], ["Ga", 0.7654, 0.7845, 0.4095], ["As", 0.1221, 0.3768, 0.3715], ["As", 0.3797, 0.1225, 0.3682], ["As", 0.1206, 0.8691, 0.3739], ["As", 0.3688, 0.6256, 0.3732], ["As", 0.6253, 0.3746, 0.3767], ["As", 0.876, 0.1292, 0.3677], ["As", 0.6232, 0.8721, 0.3661], ["As", 0.8701, 0.6305, 0.3713], ["Ga", 0.0036, 0.2522, 0.3285], ["Ga", 0.2445, 0.997, 0.3307], ["Ga", 0.0019, 0.7478, 0.3299], ["Ga", 0.2482, 0.5032, 0.3302], ["Ga", 0.5054, 0.2521, 0.3303], ["Ga", 0.7483, 0.0014, 0.3284], ["Ga", 0.4957, 0.7422, 0.3294], ["Ga", 0.7451, 0.5002, 0.3313], ["As", 0.125, 0.125, 0.2887], ["As", 0.375, 0.375, 0.2887], ["As", 0.125, 0.625, 0.2887], ["As", 0.375, 0.875, 0.2887], ["As", 0.625, 0.125, 0.2887], ["As", 0.875, 0.375, 0.2887], ["As", 0.625, 0.625, 0.2887], ["As", 0.875, 0.875, 0.2887], ["Ga", 0.0, 0.0, 0.2475], ["Ga", 0.25, 0.25, 0.2475], ["Ga", 0.0, 0.5, 0.2475], ["Ga", 0.25, 0.75, 0.2475], ["Ga", 0.5, 0.0, 0.2475], ["Ga", 0.75, 0.25, 0.2475], ["Ga", 0.5, 0.5, 0.2475], ["Ga", 0.75, 0.75, 0.2475], ["As", 0.125, 0.375, 0.2062], ["As", 0.375, 0.125, 0.2062], ["As", 0.125, 0.875, 0.2062], ["As", 0.375, 0.625, 0.2062], ["As", 0.625, 0.375, 0.2062], ["As", 0.875, 0.125, 0.2062], ["As", 0.625, 0.875, 0.2062], ["As", 0.875, 0.625, 0.2062], ["Ga", 0.0, 0.25, 0.165], ["Ga", 0.25, 0.0, 0.165], ["Ga", 0.0, 0.75, 0.165], ["Ga", 0.25, 0.5, 0.165], ["Ga", 0.5, 0.25, 0.165], ["Ga", 0.75, 0.0, 0.165], ["Ga", 0.5, 0.75, 0.165], ["Ga", 0.75, 0.5, 0.165], ["As", 0.125, 0.125, 0.1237], ["As", 0.375, 0.375, 0.1237], ["As", 0.125, 0.625, 0.1237], ["As", 0.375, 0.875, 0.1237], ["As", 0.625, 0.125, 0.1237], ["As", 0.875, 0.375, 0.1237], ["As", 0.625, 0.625, 0.1237], ["As", 0.875, 0.875, 0.1237], ["Ga", 0.9997, 0.0001, 0.0817], ["Ga", 0.2569, 0.2434, 0.0845], ["Ga", 1.0, 0.4996, 0.0832], ["Ga", 0.2516, 0.75, 0.0813], ["Ga", 0.496, 0.0008, 0.0821], ["Ga", 0.7468, 0.2529, 0.0833], ["Ga", 0.4945, 0.5047, 0.0834], ["Ga", 0.7542, 0.7462, 0.0816], ["As", 0.1371, 0.3762, 0.047], ["As", 0.3745, 0.1276, 0.0391], ["As", 0.1265, 0.8746, 0.0388], ["As", 0.3747, 0.6255, 0.0393], ["As", 0.6165, 0.3759, 0.0451], ["As", 0.8741, 0.1343, 0.0411], ["As", 0.6177, 0.8689, 0.0432], ["As", 0.8782, 0.6141, 0.0389], ["Ga", 0.0283, 0.2476, 0.0067], ["Ga", 0.2266, 0.0248, 0.9993], ["Ga", 0.988, 0.7577, 0.9999], ["Ga", 0.2698, 0.4753, 0.0014], ["Ga", 0.4792, 0.28, 0.0004], ["Ga", 0.7565, 0.9857, 0.0081], ["Ga", 0.5301, 0.7185, 0.9997], ["Ga", 0.7232, 0.5068, 0.0024], ["O", 0.0195, 0.3089, 0.9555], ["O", 0.9772, 0.4252, 0.6818], ["O", 0.054, 0.2359, 0.8187], ["O", 0.1066, 0.1631, 0.8893], ["O", 0.0743, 0.6441, 0.5354], ["O", 0.227, 0.7261, 0.4641], ["O", 0.771, 0.3933, 0.9653], ["Nb", 0.1421, 0.6082, 0.4864], ["O", 0.7537, 0.3591, 0.7074], ["O", 0.2874, 0.6764, 0.715], ["O", 0.0723, 0.8053, 0.8577], ["Ti", 0.4889, 0.0948, 0.8611], ["Nb", 0.1264, 0.1255, 0.4923], ["O", 0.3448, 0.1499, 0.8737], ["O", 0.3651, 0.3908, 0.6018], ["O", 0.1648, 0.285, 0.643], ["Nb", 0.708, 0.2828, 0.9325], ["O", 0.4402, 0.3523, 0.5184], ["O", 0.5853, 0.2275, 0.9621], ["Ti", 0.3691, 0.3461, 0.6516], ["O", 0.271, 0.3486, 0.8301], ["Ti", 0.3422, 0.9855, 0.7879], ["Ti", 0.5926, 0.6659, 0.4828], ["O", 0.7633, 0.3422, 0.5213], ["O", 0.0938, 0.1118, 0.979], ["O", 0.3704, 0.3743, 0.979], ["Ti", 0.1972, 0.4848, 0.8573], ["O", 0.855, 0.5351, 0.5767], ["Nb", 0.0917, 0.8714, 0.8071], ["Ti", 0.9977, 0.5935, 0.781], ["O", 0.3037, 0.8161, 0.5721], ["O", 0.517, 0.3704, 0.6713], ["O", 0.1841, 0.0055, 0.8338], ["O", 0.6054, 0.4304, 0.5814], ["O", 0.1484, 0.5311, 0.7434], ["O", 0.2286, 0.0511, 0.5987], ["Ti", 0.11, 0.4403, 0.652], ["Ti", 0.1071, 0.7363, 0.9047], ["Nb", 0.1085, 0.6778, 0.7081], ["Ti", 0.6199, 0.6965, 0.7358], ["Nb", 0.2088, 0.1694, 0.8399], ["O", 0.6365, 0.6192, 0.98], ["O", 0.3362, 0.8071, 0.808], ["O", 0.8475, 0.1937, 0.9209], ["O", 0.3327, 0.8641, 0.6731], ["Nb", 0.6284, 0.3303, 0.8452], ["O", 0.3056, 0.5936, 0.854], ["Ti", 0.0836, 0.4433, 0.9291], ["Ti", 0.3083, 0.3308, 0.4894], ["O", 0.5136, 0.4418, 0.8324], ["Nb", 0.0057, 0.1399, 0.9288], ["O", 0.1488, 0.5225, 0.9677], ["O", 0.0686, 0.4928, 0.8198], ["O", 0.5603, 0.3719, 0.7607], ["O", 0.3715, 0.3623, 0.4338], ["O", 0.5518, 0.7894, 0.7007], ["Ti", 0.5584, 0.9145, 0.5327], ["Ti", 0.7353, 0.0267, 0.4654], ["Nb", 0.6005, 0.4317, 0.7136], ["O", 0.5175, 0.7146, 0.8622], ["O", 0.9623, 0.384, 0.8775], ["O", 0.666, 0.3978, 0.894], ["O", 0.5035, 0.5647, 0.4574], ["O", 0.4745, 0.0006, 0.8197], ["O", 0.9811, 0.1892, 0.5093], ["Ti", 0.2873, 0.9694, 0.558], ["O", 0.1787, 0.9918, 0.5191], ["Ti", 0.2404, 0.9387, 0.7104], ["O", 0.6984, 0.9788, 0.5142], ["O", 0.4281, 0.596, 0.5527], ["O", 0.5439, 0.6849, 0.7826], ["Ti", 0.4319, 0.7267, 0.5836], ["O", 0.9597, 0.9841, 0.9198], ["Ti", 0.3033, 0.5115, 0.7333], ["O", 0.7007, 0.8647, 0.8335], ["O", 0.1063, 0.6136, 0.6603], ["Ti", 0.4137, 0.7304, 0.6815], ["Ti", 0.2253, 0.1376, 0.6432], ["Nb", 0.9499, 0.3592, 0.8266], ["O", 0.0328, 0.5783, 0.4491], ["O", 0.2366, 0.476, 0.4919], ["O", 0.0036, 0.7577, 0.9451], ["O", 0.7362, 0.7994, 0.9092], ["O", 0.384, 0.9758, 0.7397], ["O", 0.7874, 0.1815, 0.4607], ["Ti", 0.4572, 0.4408, 0.5622], ["Ti", 0.6163, 0.8319, 0.8766], ["O", 0.1846, 0.9407, 0.7652], ["O", 0.8367, 0.9225, 0.4332], ["O", 0.5165, 0.8019, 0.4997], ["O", 0.3782, 0.8932, 0.4304], ["O", 0.1821, 0.0667, 0.6886], ["O", 0.8786, 0.6678, 0.8074], ["Ti", 0.8089, 0.8118, 0.7983], ["O", 0.4319, 0.0135, 0.5407], ["O", 0.5055, 0.9505, 0.8939], ["O", 0.0558, 0.0511, 0.4499], ["O", 0.2195, 0.2431, 0.5226], ["O", 0.917, 0.4422, 0.7694], ["O", 0.2546, 0.7847, 0.913], ["O", 0.5997, 0.035, 0.4424], ["O", 0.7063, 0.715, 0.4521], ["O", 0.9877, 0.4256, 0.5154], ["O", 0.9512, 0.6285, 0.7279], ["Ti", 0.89, 0.3121, 0.4923], ["O", 0.0913, 0.5779, 0.8925], ["O", 0.9387, 0.9162, 0.797], ["O", 0.4917, 0.571, 0.7149], ["O", 0.1003, 0.7265, 0.7791], ["O", 0.372, 0.1851, 0.6525], ["O", 0.7374, 0.0017, 0.9543], ["O", 0.5597, 0.8216, 0.5765], ["O", 0.0831, 0.4607, 0.6005], ["Nb", 0.4053, 0.3492, 0.7939], ["O", 0.8609, 0.8608, 0.9925], ["Ti", 0.8676, 0.4673, 0.7184], ["Ti", 0.7283, 0.4721, 0.551], ["Nb", 0.4186, 0.6734, 0.819], ["O", 0.4309, 0.671, 0.6332], ["O", 0.3058, 0.991, 0.9547], ["O", 0.6202, 0.186, 0.8794], ["Ti", 0.8367, 0.8898, 0.9393], ["O", 0.2043, 0.3902, 0.9012], ["O", 0.3021, 0.1537, 0.7937], ["O", 0.3377, 0.3488, 0.7445], ["O", 0.2293, 0.208, 0.4544], ["O", 0.7192, 0.5677, 0.7195], ["O", 0.7416, 0.7956, 0.7528], ["O", 0.3657, 0.5285, 0.7841], ["O", 0.2711, 0.4541, 0.678], ["O", 0.7811, 0.3277, 0.8225], ["O", 0.5096, 0.2282, 0.8191], ["Ti", 0.3788, 0.8819, 0.9277], ["O", 0.8872, 0.3711, 0.4381], ["Ti", 0.0026, 0.5161, 0.5593], ["O", 0.1074, 0.8373, 0.7016], ["O", 0.6725, 0.5847, 0.5212], ["O", 0.4651, 0.7965, 0.958]]}, "definitions": "The barrier for holes is the channel's valence edge less the insulator's, and that for electrons is the insulator's conduction edge less the channel's. By our own rule, the glass's valence edge passes over one filled level for every 20 anions, which in oxides usually puts it 0.2 to 0.7 eV under the highest, and with nitrogen can put it further. Its conduction edge passes over up to as many empty levels that are spread over fewer than ten atoms.", "run_times": ["r²SCAN and HSE06 on the channel's crystal in our DFT code (8 atoms): 46 s on 16 vCPUs (Intel Xeon).", "melt, quench and vibrations of the glass with PET-MAD, 6 runs (104 atoms): 1,478 to 1,916 s each on 4 vCPUs (AMD EPYC).", "r²SCAN relaxation of the glass in our DFT code, 6 runs (104 atoms): 357 to 1,342 s each on 16 vCPUs (AMD EPYC, Intel Xeon).", "levels of the glass in our DFT code, once with HSE06 and twice with dielectric-dependent PBE0, 6 runs (104 atoms): 288 to 648 s each on 16 vCPUs (AMD EPYC).", "melt and quench of the insulator on the channel with PET-MAD, 10 runs (226 atoms): 824 to 3,261 s each on 16 vCPUs (AMD EPYC).", "r²SCAN relaxation of the stack in our DFT code, 10 runs (226 atoms): 227 to 1,166 s each on 16 vCPUs (AMD EPYC, Intel Xeon)."]}